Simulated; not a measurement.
{"step": "Hf(NH3)I4* → Hf(NH3)I3* + I*", "face": "HfN(100)", "about": "Part of a network of reactions for the thermal atomic layer deposition of HfN on itself. The slab was cut from the crystal at rev-vdW-DF2's lattice (a = 4.529 Å), and is 6.9 Å thick, with its lowest 50% of atoms held and Hf and N outermost. In rev-vdW-DF2 it had the lowest surface energy of 6 endings with the film's own formula, of 6 low-index faces that aren't polar, each in its smallest cell. In rev-vdW-DF2's tests of this slab with Cl, CO and an adatom, a finer k-mesh than the energies' moved an energy of adsorption by up to 0.02 eV (1.1%), a wider cell (where the site was the same) by 0.01 eV (0.6%), and more held layers by 0.07 eV (3.0%), where the percentages are of those energies' mean size. Its low work function can bring the program's warning of density in the vacuum, but 7.5 Å more vacuum moved the energies of NH₃, NH₂ and Br by at most 0.001 eV (0.1% of their binding). Vibrations are taken on a rigid slab, so by the reduced mass the stretch of a bond to one of its N, other than H's, can be a quarter or more too low.", "method": "Plane-wave PAW DFT in our DFT code. rev-vdW-DF2 made the structures and vibrations, from starts that learned potentials proposed, and r²SCAN+rVV10, optB88-vdW and RPBE are single points on those structures. optB88-vdW is close kin to rev-vdW-DF2, so their agreement shows little, and RPBE has no dispersion, so it binds large fragments too weakly. A star marks what is adsorbed. Each fragment is alone in its cell on a clean face, where a film that grows is crowded and rough. Energies are electronic, with no zero-point energy unless they say so. The slab is Hf40N40, with its lowest 40 atoms held, in a cell of 1.03 nm² by 25 Å, with a dipole correction. Its k-mesh is 2×2 shifted for structures and 3×3 for energies, which are extrapolated from a Gaussian smearing of 0.2 eV. Each energy had a search for lower electronic states. rev-vdW-DF2's also tested for a magnet, and the other methods have spin only where it found one. Wavenumbers are with the slab held still, so by the reduced mass the stretch of a bond to one of its atoms is too low, by up to about half where that atom is much the lighter. Reactants and products are each at their lowest found, and apart, from runs that aren't among those timed here. Atoms count as bonded within 1.22 times the sum of their covalent radii plus 0.1 Å, and hollows of different stacking aren't told apart.", "search": "The learned potential PET-MAD began 18 scans and 40 guesses with the bonds half made, and refined the lowest, which it also tried at 24 other places. Another learned potential climbed from 32 copies of the lowest tops. DFT tried 1 of the lowest paths, and a lower one may exist. Moves between sites and conformers are taken to be faster than the step. One calculator jumped between all these structures, which is the likely cause of any warning on its trajectory's energy.", "known_errors": ["Against 15 barriers of small molecules on Ru, Rh, Ir and NiAl, derived from measurements (three are those of functionals that match molecular beams, one of them RPBE), the mean absolute error was 0.41 eV (46% of the mean size) in rev-vdW-DF2, 0.50 (55%) in r²SCAN+rVV10, 0.35 (39%) in optB88-vdW and 0.16 (18%) in RPBE. On average rev-vdW-DF2 put the 7 from the gas 0.56 eV (77%) too low, the 5 splittings on the surface 0.29 eV (31%) too low and the 3 recombinations 0.28 eV (22%) too high. In rev-vdW-DF2, 29 differences between them of over 0.2 eV (0.87 on average) were 58% off, and 86% had the right sign. So rev-vdW-DF2 missed our pass mark (0.2 eV and 25%, with differences under 50% off and 85% right in sign). RPBE met it. Trends between faces are barely tested. No measured case had a halogen, a precursor or a large ligand, or was on Mo or a silicide.", "In all 26 whole reactions that were checked against tabulated enthalpies (of metal halides, carbonyls and RuO₄), all four methods put the way from the gaseous precursor to the film too far uphill, by a mean 1.6 to 1.9 eV a molecule (47% to 57% of the mean size). Their spread doesn't show this error, and how it's shared among the steps is unknown.", "A random 162 steps were searched again on PET-MAD alone, about three times as hard and from another seed. In rev-vdW-DF2 its top was over 0.1 eV lower (about 14% of a typical barrier) in 24, and that much higher in 11. Only 10 of the lower ones were converged saddles that lead to the products, and those were at most 0.5 eV lower.", "As a test of the program alone, VASP made r²SCAN+rVV10 single points on the same structures for 1099 steps of smaller fragments without spin. Its barriers differed from our DFT code's by a mean 0.004 eV (0.6% of their mean size), and by at most 0.03."], "outcome": "The top is a saddle that was converged on DFT's forces, with a negative curvature along its mode. DFT relaxations from its two sides gave the structures before and after it. Those could stop at 0.05 eV/Å, so either may be a shelf and no true minimum.", "top_above_the_reactants_eV": {"rev-vdW-DF2": 0.49, "r²SCAN+rVV10": 0.47, "optB88-vdW": 0.45, "RPBE": 0.47, "range": "0.04 eV, 9% of their mean size (0.04 eV without RPBE)"}, "reaction_energy_eV": {"rev-vdW-DF2": 0.41, "r²SCAN+rVV10": 0.3, "optB88-vdW": 0.35, "RPBE": 0.09, "range": "0.32 eV, 111% of their mean size (0.11 eV without RPBE)", "signs": "agree"}, "rates": {"about": "By transition-state theory, at kT/h over the highest in free energy of the top and the two sides, with no tunnelling, diffusion or count of equivalent paths. Where two fragments meet, a constant is per site, and is to be multiplied by both coverages. The adsorbate's atoms vibrate harmonically on a rigid slab, with imaginary modes and those under 50 cm⁻¹ raised to that, which understates the entropy of what is loosely bound.", "°C": [200, 300, 400], "forward": {"rev-vdW-DF2_zero_point_change_to_the_top_eV": -0.01, "rev-vdW-DF2_prefactor_over_the_top_at_300_°C_per_s": "3.3e+12", "log10_rate_constant_per_s": {"rev-vdW-DF2": [7.4, 8.3, 8.9], "r²SCAN+rVV10": [7.6, 8.5, 9.1], "optB88-vdW": [7.8, 8.6, 9.2], "RPBE": [7.6, 8.4, 9.0], "range": [0.4, 0.3, 0.3], "range_without_RPBE": [0.4, 0.3, 0.3]}}, "backward": {"rev-vdW-DF2_zero_point_change_to_the_top_eV": 0.01, "rev-vdW-DF2_prefactor_over_the_top_at_300_°C_per_s": "1.2e+12", "log10_rate_constant_per_s": {"rev-vdW-DF2": [11.1, 11.3, 11.4], "r²SCAN+rVV10": [10.3, 10.6, 10.8], "optB88-vdW": [11.0, 11.2, 11.3], "RPBE": [7.9, 8.6, 9.1], "range": [3.2, 2.7, 2.3], "range_without_RPBE": [0.8, 0.7, 0.6]}}}, "in_rev-vdW-DF2": {"apart": {"Hf(NH3)I4*": "Hf to 4 Hf and 1 N; I to 1 Hf (×4)", "Hf(NH3)I3*": "Hf to 4 Hf and 1 N; I to 1 Hf (×3)", "I*": "I to 1 Hf"}, "along_the_path": {"before": {"eV_against_the_top_on_the_structures_mesh": -0.45, "parting_Hf1–I4_Å": 2.92, "bonded": "Hf to 4 Hf and 1 N; I to 1 Hf (×4)"}, "top": {"eV_against_the_top_on_the_structures_mesh": 0.0, "parting_Hf1–I4_Å": 3.94, "bonded": "Hf to 4 Hf and 1 N; I to 1 Hf (×3); I to 2 Hf"}, "after": {"eV_against_the_top_on_the_structures_mesh": -0.23, "parting_Hf1–I4_Å": 5.13, "bonded": "Hf to 4 Hf and 1 N; I to 1 Hf (×4)"}}, "at_the_top": {"bonds_to_the_slab_Å": {"Hf1–N(s)": [2.22], "Hf1–Hf(s)": [3.12, 3.17, 3.24, 3.3], "I2–Hf(s)": [2.94], "I3–Hf(s)": [2.96], "I4–Hf(s)": [3.02, 3.32], "I5–Hf(s)": [2.94]}, "own_bonds_Å": {"Hf1–I2": 2.92, "Hf1–I3": 2.92, "Hf1–I5": 2.92, "Hf1–N6": 2.38, "N6–H7": 1.03, "N6–H8": 1.03, "N6–H9": 1.02}, "bader_charge_e": -0.98, "bader_charges_e": {"Hf1": 1.45, "I2": -0.6, "I3": -0.61, "I4": -0.64, "I5": -0.61, "N6": -1.1, "H7": 0.37, "H8": 0.39, "H9": 0.38}, "work_function_eV": {"clean": 2.87, "with_it": 3.08}, "d_band_centre_of_the_bonded_atoms_when_clean_eV": 1.44, "largest_move_of_a_slab_atom_Å": 0.19, "wavenumbers_cm-1": "28i 29 34 39 48 60 67 73 87 90 95 95 109 120 124 136 140 187 316 545 592 1197 1578 1583 3324 3429 3439", "structure_Å": "Hf1 0.00 0.00 2.24; I2 -2.46 1.43 2.88; I3 1.40 2.47 2.91; I4 -2.78 -2.75 2.72; I5 2.50 -1.38 2.88; N6 -0.43 -0.84 4.43; H7 0.08 -0.32 5.14; H8 -1.43 -0.81 4.67; H9 -0.14 -1.82 4.51; Hf(s) 1.12 2.13 -0.02; Hf(s) 2.13 -0.96 -0.01; Hf(s) -1.95 1.10 -0.01; Hf(s) -0.98 -1.98 0.04; N(s) 0.10 0.08 0.03; Hf(s) -3.96 -2.97 -0.05"}}, "run_times": ["a search for a fragment's poses with the learned potential PET-MAD (89 atoms): 612 s on 16 vCPUs (Intel Xeon).", "a search for a step's saddles with the learned potential PET-MAD (89 atoms): 458 s on 16 vCPUs (AMD EPYC).", "rev-vdW-DF2 search for a saddle and its ends in our DFT code, with the learned potential PET-MAD choosing the steps (89 atoms): 883 s on 16 vCPUs (AMD EPYC).", "rev-vdW-DF2 relaxation of a slab in our DFT code (80 atoms): 41 s on 16 vCPUs (AMD EPYC).", "rev-vdW-DF2 single point on a slab in our DFT code, with a search for lower electronic states, 3 runs (80 to 89 atoms): 50 to 823 s each on 16 vCPUs (AMD EPYC, Intel Xeon).", "r²SCAN+rVV10 single point on a slab in our DFT code, with a search for lower electronic states, 2 runs (80 to 89 atoms): 185 to 304 s each on 16 vCPUs (AMD EPYC).", "optB88-vdW single point on a slab in our DFT code, with a search for lower electronic states, 2 runs (80 to 89 atoms): 68 to 108 s each on 16 vCPUs (AMD EPYC, Intel Xeon).", "RPBE single point on a slab in our DFT code, with a search for lower electronic states, 2 runs (80 to 89 atoms): 60 to 78 s each on 16 vCPUs (AMD EPYC).", "searches for saddles and their ends with a learned potential, and not DFT (89 atoms): 40 s on one shared H100.", "rev-vdW-DF2 force constants of an adsorbate by finite differences in our DFT code, 2 runs (89 atoms): 929 to 1,163 s each on 16 vCPUs (AMD EPYC, Intel Xeon)."]}